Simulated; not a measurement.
{"formula": "Ce3Pb2Sn5", "space_group": "Cmmm", "property": "magnetic ground state among collinear orders", "method": {"name": "r²SCAN", "program": "dft", "known_error": "On compounds of Ce, Yb and the actinides in our tests, it told rightly whether a magnet has a net moment or is an antiferromagnet in 29 of 41, and gave moments to 30 of 43 that have no magnetic order. Its competing phases and elements may have used any of our builds. Put on one zero, their energies agreed within 0.13 meV per atom in nine of ten, but about one magnetic run in fifty ended in another state."}, "notes": ["The moments are spins alone, and a site's is that within a sphere whose radius is about 0.4 of its atom's shortest bond.", "A label such as Ce1 counts that element's sites, in the structure's order.", "The values with spin–orbit coupling rest on a further run, with no atom moved and the spins started along c. All the others leave it out. A small change in Ce's spin doesn't show that the coupling matters little.", "The polarisation is averaged over about 0.1 eV.", "r²SCAN leaves the 4f electron of trivalent Ce at the Fermi level, which can make an insulator a metal. A partly filled 4f shell has several states in r²SCAN, and a calculation can end in one that is up to 0.1 eV per atom above the lowest.", "r²SCAN can give a metal moments that are too large, or that the real one lacks, and can choose the wrong order.", "The moment on Ce is the spin alone, without the orbital moment, which opposes the spin and is usually larger."], "caution": "Some of these results are doubtful; see the notes after them.", "structure": {"cell": {"a": 4.539, "b": 26.238, "c": 4.762}, "sites": [["Ce", "2a", 0, 0, 0], ["Ce", "4i", 0, 0.1856, 0], ["Pb", "4j", 0, 0.0961, 0.5], ["Sn", "2c", 0.5, 0, 0.5], ["Sn", "4i", 0, 0.4068, 0], ["Sn", "4j", 0, 0.2878, 0.5]], "relaxed_in": "r²SCAN", "starting_structure": "a calculated one from the Open Quantum Materials Database"}, "values": {"magnetic_order": "ferromagnetic", "kind_of_order_is_decided_in_this_method": false, "net_moment_μB_per_formula_unit": 3.17, "magnetisation_T": 0.13, "site_moments_μB": {"Ce1": 0.93, "Ce2": 1.01}, "spin_polarisation_at_fermi_level_percent": 17, "with_spin_orbit": {"sizes_of_spin_moments_μB": {"Ce": 0.94}, "net_spin_moment_μB_per_formula_unit": 2.91}, "without_it_on_the_same_k_points": {"sizes_of_spin_moments_μB": {"Ce": 0.96}, "net_spin_moment_μB_per_formula_unit": 2.99}, "list_of_orders": [{"order": "spins opposed in half of the Ce2–Ce2 pairs at 4.07 Å, all of the Ce1–Ce1 pairs at 4.75 Å and none of the Ce1–Ce2 pairs at 4.88 Å", "energy_meV_per_magnetic_atom": -0.6}, {"order": "spins opposed in none of the Ce2–Ce2 pairs at 4.07 Å, none of the Ce1–Ce1 pairs at 4.75 Å and all of the Ce1–Ce2 pairs at 4.88 Å", "energy_meV_per_magnetic_atom": -0.1}, {"order": "parallel spins", "energy_meV_per_magnetic_atom": 0}, {"order": "spins opposed in all of the Ce2–Ce2 pairs at 4.07 Å, none of the Ce1–Ce1 pairs at 4.75 Å and none of the Ce1–Ce2 pairs at 4.88 Å", "energy_meV_per_magnetic_atom": 4.4}]}, "ground_state": {"method": "r²SCAN", "program": "dft", "energy_above_hull_meV_per_atom": 6}, "notes_on_the_results": {"notes": ["By their coarse meshes of k-points, the list's energies can be several meV off.", "The magnetic order is undecided, since the lowest states are too close to rank with confidence. One of them has opposed spins and no net moment, and the values are for another.", "This is the lowest state found from 16 collinear starts. The list's distances and energies, per Ce, are from rougher runs with fewer k-points, on the structure relaxed from parallel spins. With the two compared states relaxed and with the full k-points, the best other state lies 0.6 meV per Ce higher. The list leaves out further states, from +0.6 up."]}}